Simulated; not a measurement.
{"formula": "Ba4MgSi2N6", "space_group": "Fddd", "property": "point defect", "of": {"defect": "K on Ba's site", "site": ["Ba", "16g", 0.125, 0.125, 0.4749]}, "method": {"name": "r²SCAN supercell at one k-point, searched from several starting structures in PBEsol, relaxed in VASP, given its energies by single points in our DFT code, corrected for its size, and set against HSE06's band edges", "program": "VASP 6.6.1 for the supercells' structures, with our DFT code for their energies, our DFT code for the band edges and the permittivity, and pydefect 0.10.1 for the correction", "known_error": "Twenty-four acceptors' levels were 0.26 eV from measured ones on average, and mostly too deep, and localised holes were up to 0.8 eV too deep; formation energies were 0.5 eV off for Schottky and Frenkel pairs, nearly all in halides, and a like calculation of neutral oxygen vacancies was 0.8 eV off. All those tests but the oxygen vacancies' had VASP's energies for the supercells, and not our DFT code's. The cells weren't relaxed again in our DFT code, which would usually change the energies only slightly. A capture's relaxation and emission peak are more sensitive to that."}, "notes": ["The remaining notes are on the crystal's structure and ground state.", "The gap in r²SCAN is typically 20 to 30% too narrow, by our tests."], "caution": "Some of these results are doubtful; see the notes after them.", "values": {"host_band_gap_eV": 2.56, "stable_charges": null, "transition_levels": [{"charges": "0/-1", "above_valence_band_eV": null, "below_conduction_band_eV": null}], "formation_energy_with_fermi_level_at_valence_band_top_eV": {"0": 1.89, "-1": 2.34}, "formation_energy_with_fermi_level_in_mid_gap_eV": 1.06, "growth_for_these_energies": {"favours_the_defect": "most", "chemical_potentials_from_elements_at_0_K_eV": {"K": 0.0, "Ba": -0.52}, "in_equilibrium_with": ["elemental K", "N₂ gas at 1000 K and 1 bar", "solid BaSiN₂ from the Materials Project", "solid BaMg₃SiN₄ (structure by analogy)"]}, "unpaired_electrons": {"0": 1, "-1": 0}, "capture_of_a_carrier": {"charge_before": 0, "captures": "electron", "zero_phonon_line_eV": 2.1, "relaxation_energy_eV": 0.58, "mean_phonon_energy_meV": 66, "huang_rhys_factor": 8.7, "classical_barrier_to_nonradiative_capture_eV": 1.0, "emission_peak_if_radiative_eV": 1.52, "emission_width_at_300_K_eV": 0.5}}, "structure": {"origin_choice": 2, "cell": {"a": 7.89, "b": 11.363, "c": 20.414}, "sites": [["Ba", "16g", 0.125, 0.125, 0.2938], ["Ba", "16g", 0.125, 0.125, 0.4749], ["Mg", "8a", 0.125, 0.125, 0.125], ["Si", "16e", 0.4671, 0.125, 0.125], ["N", "16f", 0.125, 0.5099, 0.125], ["N", "32h", 0.0855, 0.3705, 0.4431]], "relaxed_in": "r²SCAN", "starting_structure": "a calculated one from the Materials Project"}, "ground_state": {"method": "r²SCAN", "program": "our DFT code", "energy_above_hull_meV_per_atom": 0, "magnetic_order": "none"}, "notes_on_the_results": {"notes": ["Charges from +1 to −1 were calculated, in a supercell of 78 atoms whose images lie 11.4 Å apart. There, at one mean-value k-point, away from Γ, VASP relaxed ten defect structures with PBEsol, and then, with r²SCAN, the best at each charge that the defect held. A relaxation stops, often at its first step in the second functional, once it is predicted to gain under 4 meV more in the first or 8 meV in the second, and that gain is counted. One that runs out of steps may have up to 50 meV left. The size correction (after Kumagai and Oba) uses a static permittivity of 19 to 26 by axis. Of two sites it is on the one that is lowest at a charge of −1, by 0.35 eV in PBEsol. Its other charges were started only there, and on another site its levels may differ.", "Aligned by the mean electrostatic potential, HSE06's valence-band top lies 0.51 eV below r²SCAN's, and its conduction-band bottom 0.16 eV above r²SCAN's, whose gap is 1.89 eV with the supercell's settings. Unless it is said below, a deep level stays put while those edges move, so its depth changes by that edge's shift.", "The formation energies and levels are from single points in our DFT code with r²SCAN, at the same k-point, on the structures that VASP relaxed: the perfect cell's and the defect's at charges of +1 and −1, and also as the trapped hole distorts it. The elements' energies are our DFT code's too, as the chemical potentials are. The structures, the spins, the orbitals that decide which states count and the relaxation that follows a capture are VASP's. So are r²SCAN's own gap and band edges above.", "At the level (0/−1) the hole is localised on a pair of N that were 2.75 Å apart. Its energy is taken from the orbital that it empties, in the distorted cell with that orbital filled, since r²SCAN would spread it out, and moves with the valence-band top from r²SCAN to HSE06. It isn't known whether the defect can turn positive, since no starting structure put a second hole into the first one's distortion.", "At a charge of −1, it has 8 N at 2.93 to 3.50 Å, 4 Si at 3.42 to 3.54 Å and 3 Ba at 3.51 Å, where Ba had 8 N at 2.83 to 3.33 Å, 4 Si at 3.31 to 3.57 Å and 3 Ba at 3.61 to 3.70 Å. At a charge of 0 the defect has the localised hole. It is shared by two N, which close from 2.75 to 2.59 Å and hold 37% and 33% of its orbital.", "At a charge of 0 the defect can capture an electron from the conduction-band bottom, which frees 2.10 eV. The atoms then move, by 1.8 amu^½ Å in mass-weighted distance, and give 0.58 eV to phonons, so the emission peaks at 1.52 eV. Of that relaxation, 0.22 eV is the correction for the cell's size, mostly for the ions' polarisation beyond it. The motion and its forces are only those within the cell. By the forces that set off that motion, the phonons' mean energy is 66 meV, and so the Huang–Rhys factor is 8.7. That makes the band 0.46 eV wide at half its height in the cold, and 0.50 eV at 300 K. The two states' parabolas cross 1.0 eV up, which is the classical barrier to capture without light. Any error in HSE06's gap passes into these energies. Stiff modes rule the phonons' mean energy, so the Huang–Rhys factor is a lower bound. In our tests in GaN, this method's emission peaks were 0.15 to 0.9 eV too low.", "Whether the perfect crystal traps a hole as deeply isn't known.", "N₂ is taken as no richer than at 1000 K and 1 bar, and all else is at 0 K. With the Fermi level less than 0.22 eV below the conduction-band bottom its energy is below zero, so it would form until it had pushed the Fermi level back.", "Only the nearest neighbours are listed, so longer bonds may be left out. HSE06 often makes so wide a gap too narrow, by a few tenths of an eV or, in the widest, by over 2 eV, so levels may lie further from one edge or both than is given, and one just inside the true gap may be missed. The edges' error also passes into the formation energies of charged states, and of those with a shallow or localised carrier.", "With two or more holes, this defect may have a lower structure than the search found, since the atoms around it can then bond or move in more ways than were tried. So the values that this is likeliest to change aren't given, and the others are for the structures that were found."]}, "run_times": {"this_property": ["Our DFT code, r²SCAN single point, 5 runs: from 19 s (26 atoms, 24 k-points) to 46 s (78 atoms, 1 k-point) on 4 vCPUs, summing to 3.2 min.", "Our DFT code, HSE06 single point with band energies (26 atoms, 24 k-points, bands at 3 k-points): 3.1 min on 16 vCPUs (AMD EPYC).", "Our DFT code, r²SCAN single point with band energies (26 atoms, 63 k-points, bands at 4 k-points): 8 s on 16 vCPUs (AMD EPYC).", "Our DFT code, r²SCAN single point with band energies (26 atoms, 63 k-points, bands at 13 k-points): 1.9 min on 4 vCPUs (Intel Xeon).", "Our DFT code, r²SCAN DFPT Γ-point phonons, permittivity and Born charges with their ground state (26 atoms, 45 k-points, further k-points of its own for the field's response): 74 s on 16 vCPUs (AMD EPYC).", "pydefect, finite-size charge corrections, 18 runs: 2 to 4 s each on 4 vCPUs (AMD EPYC), summing to 48 s.", "Its runs, timed or not, include those on the perfect crystal, and any on an element, but not those behind its hull of competing phases."]}}